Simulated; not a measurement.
{"formula": "La6CmO12", "space_group": "R-3", "property": "Bader charges", "method": {"name": "r²SCAN, with Bader's analysis of the density", "program": "our DFT code", "known_error": "In our tests on over 100 crystals, our DFT code's and VASP's mean charges of an element differed by 0.01 e in the median, and by about 0.3 e at most, in perchlorates, where our DFT code's match a calculation with all the electrons."}, "notes": ["Sites are numbered by element in the order of the structure's list, and are given only where an element's atoms differ by 0.05 e or more.", "A Bader charge is not an oxidation state: in a salt it's usually smaller, and in an alloy it also counts how the atoms share the space.", "Our own script averages the atoms' charges, and gives any maximum of the density on a bond between two like atoms of a non-metal or metalloid to those atoms.", "The values leave out spin–orbit coupling.", "The remaining notes are on the crystal's structure and ground state.", "Nearly all the compounds of Cm from which the hull is built are copies of like elements' compounds, so a missing competing phase is likelier than usual.", "A partly filled 5f shell has several states in r²SCAN, and a calculation can end in one that is up to 0.1 eV per atom above the lowest, with another gap and another ranking of the magnetic orders.", "The ground state's moments on curium are the spins alone, without the orbital moments that spin–orbit coupling brings. The real moments on curium, and their order, may be quite different, or they may vanish.", "r²SCAN puts the filled 5f levels of curium too high and the empty ones too low, so the real gap may be much wider than r²SCAN's, as it was by 1.5 to 2 eV in our tests of three dioxides.", "r²SCAN can choose the wrong magnetic order, or give one to a crystal that really has none."], "caution": "The crystal's structure or ground state is in some doubt; see the notes after the results.", "values": {"mean_charges_e": {"La": 2.14, "Cm": 2.4, "O": -1.27}, "charges_of_unlike_sites_e": {"O1": -1.37, "O2": -1.16}, "mean_basin_volumes_Å3": {"La": 19.0, "Cm": 14.3, "O": 15.6}}, "structure": {"cell": {"a": 10.453, "c": 10.002}, "sites": [["La", "18f", 0.0447, 0.2538, 0.6465], ["Cm", "3a", 0, 0, 0], ["O", "18f", 0.0356, 0.2265, 0.4036], ["O", "18f", 0.0438, 0.1911, 0.8933]], "relaxed_in": "r²SCAN", "starting_structure": "a guess, made by putting other elements into another crystal's structure, with its cell estimated from like compounds, by learned potentials and a fit to DFT's volumes"}, "ground_state": {"method": "r²SCAN", "program": "our DFT code", "energy_above_hull_meV_per_atom": 0, "magnetic_order": "ferromagnetic", "kind_of_order_is_decided_in_this_method": false}, "notes_on_the_results": {"notes": ["The remaining notes are on the crystal's structure and ground state.", "The magnetic order is undecided, since the lowest states are too close to rank with confidence.", "The gap depends on the order: in r²SCAN and on the same k-points, another state, with opposed spins and no net moment, has a gap that is 0.20 eV wider."]}, "run_times": {"this_property": ["Our DFT code, r²SCAN single point with Bader charges (19 atoms, 144 k-points, spin-polarised): 51 s on 16 vCPUs (Intel Xeon)."]}}